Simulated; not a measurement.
{"material": "amorphous SiO₂/largely crystalline HfO₂ with an oxide layer of Bi, at 3.6×10¹⁴ cations/cm²", "family": "thinner and thicker dipole layers between amorphous silica and largely crystalline hafnia", "design": {"dopant": "Bi", "codopant": null, "share": 50, "cations": 4}, "added_cations_1e14_per_cm2": {"Bi": 3.63}, "method": "Learned potentials made this structure. NEP89 quenched the two films, and PET-MAD relaxed them, and then, with every mass set to 25 u, melted the middle of the stack at 5000 K, held it at 3200 K for 4.5 ps, cooled it to 1400 K in 9 ps and then to 100 K, and relaxed it. r²SCAN at 500 eV (PAW, Γ point, dipole correction) then relaxed it for up to 12 steps, towards 0.12 eV/Å. Atoms tagged 0 stayed where the potentials put them, and those tagged 2 moved as one body. The undoped stacks' and crystalline oxides' values were calculated beforehand in the DFT code, with the same PAW files. A threshold shift is the vacuum step of a blank, which is the same stack with a layer of HfO₂, less this stack's. The blank's layer has as many cations as this one. What HSE06 adds to the blank is taken from a blank with eight. No cell was tested for whether bonds still join the silica to the hafnia.", "check_against_measurements": "At this dose the method failed its check. With La, Al and Y, mean shifts from the blank were 0.165 V off, where predicting no shift gives 0.166, though the three came out in the measured order. From the stack with no layer, which wasn't the check's zero, they were 0.05 V off. The measured values were interpolated or scaled from other doses, and the other elements and quantities are unchecked at this one. No measured shift was compared for Bi.", "limits": "There is no silicon channel, gate metal or fixed charge, and the layer was put at the interface by hand. The potentials have no explicit long-range electrostatics. PET-MAD's energies favour large dipoles more than r²SCAN's do, so it probably exaggerates differences between layers. The slab's free faces can set its gap. The melt's height is fixed by an assumed volume for each oxide, which the added thickness mostly repeats.", "note": "This is one small glass. Its step scatters from glass to glass by 0.6 to 1.2 V, depending on the layer, so only the mean of many is a prediction. A state's shares are as the DFT code divides it among the atoms, and another division would give other shares.", "zero_of_the_shifts": "The blank only adds HfO₂ to HfO₂, which should shift nothing, yet its vacuum step lies 0.21 ± 0.05 V from that of the stack with no layer, for an unknown cause. So the zero of these shifts is unsure by about that much, and those from the blank were mostly more negative than the measured ones.", "threshold_shift_of_all_cells_V": {"mean": -0.483, "standard_error": 0.069, "cells": 128, "mean_from_the_stack_with_no_layer": -0.269}, "r2SCAN": {"vacuum_step_hafnia_less_silica_eV": -1.87, "slab_gap_eV": 3.895, "highest_filled_state_shares": {"O": 0.94, "Si": 0.0, "Hf": 0.05, "Bi": 0.01}, "lowest_empty_state_shares": {"O": 0.42, "Si": 0.01, "Hf": 0.11, "Bi": 0.46}, "threshold_shift_V": -0.446, "largest_force_left_eV_per_angstrom": 0.113, "dopants": {"Bi": {"effective_coordination_number": 3.67, "oxygen_bond_angstrom": 2.188, "share_of_its_oxygens_on_Si": 0.29, "share_of_its_oxygens_on_Hf": 0.71}}, "Si_O_Si_bridges": 45, "oxygens_on_one_Si": 6, "O_O_bonds": 0}, "structure_from_the_learned_potentials": {"cell_angstrom": [10.5, 10.5, 28.0], "elements": "O O Si O Si O O O O O Si Si O O O O O O O Si O O Si O O O O O Si O O O O Si O Si O Si O O Si O O O Si O O O Si O Si Si Si Si Si O O O O O O O O O Si Si Si Si O Si O Si Hf O O O Hf Hf O O O O O O Hf Hf O O O O O O O O O O O O O O O Hf Hf O O Hf Hf O O Hf Hf O O O Hf O O Hf Hf Hf O Hf O O O O O Hf O O Hf Hf O Hf O O O O Hf Hf O O Hf Hf Bi O Bi O O Bi Bi O O O", "tags": "0001001101111000001110110011010100000101011001001011111111001111100000001122122121212221211112212222221121111222212211221121211222112111121211121111111111", "positions_angstrom": [[3.497, 2.172, 6.164], [4.709, 10.22, 8.491], [0.591, 2.062, 8.526], [7.408, 2.546, 9.129], [2.102, 1.363, 6.174], [1.678, 7.81, 5.066], [0.605, 1.945, 10.15], [3.08, 3.682, 11.058], [9.574, 1.588, 8.182], [8.784, 0.671, 10.419], [6.9, 3.98, 9.603], [9.353, 5.199, 11.257], [5.665, 3.858, 10.628], [1.025, 2.388, 5.509], [9.637, 4.157, 6.257], [4.038, 8.484, 5.718], [7.383, 0.137, 8.133], [5.687, 0.768, 6.324], [4.688, 8.398, 10.597], [4.385, 4.621, 11.27], [10.229, 6.028, 10.161], [10.448, 8.305, 8.799], [4.596, 1.018, 9.469], [8.086, 4.646, 10.439], [1.365, 6.654, 7.447], [8.922, 6.267, 7.878], [8.257, 7.717, 10.171], [2.315, 7.78, 9.715], [2.509, 8.99, 5.824], [8.825, 8.9, 12.571], [2.26, 10.498, 5.299], [3.188, 1.18, 10.253], [4.19, 7.248, 8.095], [8.236, 1.189, 9.001], [9.948, 6.637, 5.531], [6.011, 10.142, 7.465], [7.526, 5.428, 5.837], [3.87, 7.342, 9.686], [5.747, 3.474, 6.239], [5.196, 9.889, 12.681], [4.978, 2.168, 6.778], [8.755, 6.286, 12.336], [10.117, 4.04, 12.015], [4.911, 2.234, 8.422], [9.001, 5.64, 6.386], [6.532, 7.673, 12.281], [5.216, 6.1, 6.199], [1.629, 1.094, 7.723], [10.233, 0.959, 11.108], [0.963, 3.523, 7.886], [5.042, 8.339, 12.187], [9.434, 7.087, 9.197], [5.521, 0.934, 12.226], [2.932, 2.155, 11.567], [8.074, 7.671, 11.811], [4.108, 5.916, 10.362], [3.932, 7.65, 13.114], [1.625, 2.042, 12.486], [6.573, 4.87, 8.292], [2.074, 9.091, 7.377], [6.545, 1.446, 13.367], [5.771, 0.929, 10.619], [9.703, 1.023, 12.724], [10.144, 5.436, 17.34], [10.099, 9.856, 12.788], [6.244, 4.941, 6.685], [4.938, 7.596, 6.727], [1.471, 7.997, 8.372], [6.199, 8.6, 6.999], [1.042, 6.544, 5.848], [1.518, 5.007, 5.564], [0.704, 3.779, 6.284], [8.496, 6.635, 17.284], [8.909, 2.497, 17.71], [6.384, 6.48, 21.119], [9.884, 3.957, 20.929], [2.281, 1.528, 16.695], [8.134, 5.364, 21.411], [8.13, 9.244, 22.865], [3.823, 1.77, 15.501], [6.384, 3.955, 20.927], [1.103, 2.818, 18.101], [2.883, 6.479, 21.12], [6.494, 10.267, 17.219], [4.633, 5.365, 21.411], [1.132, 0.117, 21.397], [8.137, 6.805, 22.931], [3.124, 7.528, 18.308], [9.883, 1.236, 21.111], [4.672, 4.9, 12.828], [2.288, 10.031, 16.809], [6.882, 2.048, 15.918], [3.452, 1.914, 18.252], [4.631, 9.244, 22.868], [4.634, 6.804, 22.934], [1.252, 5.12, 19.308], [6.381, 9.208, 20.915], [4.632, 3.991, 22.88], [9.884, 6.482, 21.109], [4.631, 1.549, 22.925], [9.884, 9.21, 20.913], [6.384, 7.954, 22.501], [2.846, 9.379, 18.712], [4.692, 9.954, 19.211], [2.883, 9.205, 20.914], [0.642, 3.408, 13.583], [10.049, 3.931, 18.669], [0.458, 10.002, 11.397], [8.198, 5.176, 19.196], [1.132, 5.365, 21.41], [9.884, 7.952, 22.496], [1.134, 3.991, 22.882], [1.133, 1.548, 22.927], [1.16, 10.415, 19.337], [2.883, 7.954, 22.502], [2.882, 1.231, 21.109], [9.229, 7.724, 15.863], [6.487, 8.941, 18.744], [9.883, 2.698, 22.509], [6.383, 2.697, 22.507], [5.998, 3.046, 18.329], [7.17, 1.591, 17.958], [8.132, 3.99, 22.883], [0.833, 2.102, 15.285], [2.882, 3.955, 20.926], [1.715, 7.15, 15.724], [10.021, 10.347, 16.934], [4.632, 0.115, 21.395], [1.128, 6.803, 22.931], [6.383, 1.232, 21.113], [0.482, 8.687, 15.94], [2.936, 3.713, 18.813], [8.133, 1.548, 22.929], [6.281, 4.973, 18.548], [0.313, 9.642, 14.187], [9.181, 3.455, 14.648], [7.21, 5.099, 16.584], [1.132, 9.243, 22.867], [1.733, 6.326, 17.572], [8.133, 0.118, 21.396], [8.44, 8.148, 18.665], [2.882, 4.765, 17.125], [9.887, 9.584, 18.779], [2.883, 2.697, 22.505], [5.434, 0.529, 15.169], [8.035, 0.121, 19.264], [3.574, 5.923, 14.358], [0.541, 8.102, 18.003], [4.184, 1.792, 12.531], [7.141, 3.889, 14.761], [9.366, 1.329, 15.385], [4.482, 5.116, 19.336], [1.844, 4.857, 13.854], [6.335, 7.075, 17.998]]}, "structure_after_r2SCAN": {"cell_angstrom": [10.5, 10.5, 28.0], "elements": "O O Si O Si O O O O O Si Si O O O O O O O Si O O Si O O O O O Si O O O O Si O Si O Si O O Si O O O Si O O O Si O Si Si Si Si Si O O O O O O O O O Si Si Si Si O Si O Si Hf O O O Hf Hf O O O O O O Hf Hf O O O O O O O O O O O O O O O Hf Hf O O Hf Hf O O Hf Hf O O O Hf O O Hf Hf Hf O Hf O O O O O Hf O O Hf Hf O Hf O O O O Hf Hf O O Hf Hf Bi O Bi O O Bi Bi O O O", "tags": "0001001101111000001110110011010100000101011001001011111111001111100000001122122121212221211112212222221121111222212211221121211222112111121211121111111111", "positions_angstrom": [[3.497, 2.172, 6.164], [4.709, 10.22, 8.491], [0.591, 2.062, 8.526], [7.402, 2.535, 9.066], [2.102, 1.363, 6.174], [1.678, 7.81, 5.066], [0.614, 1.908, 10.154], [3.154, 3.691, 11.053], [9.574, 1.588, 8.182], [8.781, 0.669, 10.429], [6.972, 3.974, 9.576], [9.44, 5.162, 11.254], [5.738, 3.851, 10.586], [1.025, 2.388, 5.509], [9.637, 4.157, 6.257], [4.038, 8.484, 5.718], [7.383, 0.137, 8.133], [5.687, 0.768, 6.324], [4.725, 8.374, 10.604], [4.471, 4.625, 11.22], [10.272, 6.038, 10.16], [10.448, 8.305, 8.799], [4.634, 1.014, 9.464], [8.225, 4.527, 10.407], [1.365, 6.654, 7.447], [8.922, 6.267, 7.878], [8.284, 7.694, 10.187], [2.329, 7.788, 9.713], [2.509, 8.99, 5.824], [8.997, 8.789, 12.612], [2.26, 10.498, 5.299], [3.244, 1.165, 10.274], [4.19, 7.248, 8.095], [8.236, 1.189, 9.001], [9.948, 6.637, 5.531], [6.011, 10.142, 7.465], [7.526, 5.428, 5.837], [3.881, 7.342, 9.682], [5.747, 3.474, 6.239], [5.188, 9.915, 12.672], [4.978, 2.168, 6.778], [8.74, 6.206, 12.317], [10.289, 4.1, 12.071], [4.911, 2.234, 8.422], [9.001, 5.64, 6.386], [6.617, 7.76, 12.311], [5.216, 6.1, 6.199], [1.629, 1.094, 7.723], [10.264, 0.867, 11.074], [0.963, 3.523, 7.886], [5.099, 8.349, 12.185], [9.452, 7.077, 9.195], [5.6, 0.938, 12.194], [3.048, 2.164, 11.563], [8.147, 7.641, 11.825], [4.134, 5.907, 10.322], [4.04, 7.637, 13.151], [1.757, 2.012, 12.485], [6.573, 4.87, 8.292], [2.074, 9.091, 7.377], [6.733, 1.346, 13.272], [5.831, 0.901, 10.588], [9.862, 0.882, 12.726], [10.685, 5.174, 17.307], [10.296, 9.738, 12.753], [6.244, 4.941, 6.685], [4.938, 7.596, 6.727], [1.471, 7.997, 8.372], [6.199, 8.6, 6.999], [1.042, 6.544, 5.848], [1.518, 5.007, 5.564], [0.704, 3.779, 6.284], [9.029, 6.371, 17.268], [9.464, 2.221, 17.643], [6.96, 6.203, 21.092], [10.46, 3.68, 20.902], [2.869, 1.333, 16.587], [8.71, 5.088, 21.384], [8.706, 8.967, 22.838], [4.425, 1.44, 15.397], [6.96, 3.678, 20.9], [1.653, 2.575, 18.07], [3.46, 6.202, 21.094], [7.065, 9.955, 17.184], [5.21, 5.088, 21.384], [1.708, -0.16, 21.37], [8.713, 6.528, 22.904], [3.618, 7.338, 18.301], [10.459, 0.959, 21.084], [4.869, 4.928, 12.736], [2.822, 9.851, 16.773], [7.394, 1.752, 15.861], [4.009, 1.705, 18.16], [5.207, 8.968, 22.842], [5.21, 6.527, 22.907], [1.801, 4.883, 19.275], [6.957, 8.931, 20.888], [5.208, 3.714, 22.853], [10.46, 6.205, 21.082], [5.208, 1.272, 22.899], [10.46, 8.934, 20.886], [6.961, 7.677, 22.474], [3.43, 9.206, 18.662], [5.28, 9.738, 19.189], [3.46, 8.928, 20.888], [0.913, 3.438, 13.575], [10.609, 3.677, 18.641], [0.52, 9.909, 11.287], [8.78, 4.9, 19.176], [1.709, 5.088, 21.383], [10.46, 7.676, 22.469], [1.71, 3.714, 22.855], [1.709, 1.271, 22.901], [1.718, 10.134, 19.312], [3.46, 7.677, 22.475], [3.459, 0.955, 21.082], [9.707, 7.455, 15.81], [7.054, 8.668, 18.724], [10.46, 2.421, 22.482], [6.959, 2.42, 22.48], [6.584, 2.753, 18.312], [7.711, 1.287, 17.896], [8.708, 3.714, 22.856], [1.365, 2.046, 15.268], [3.458, 3.678, 20.899], [2.215, 6.982, 15.7], [10.55, 10.09, 16.9], [5.208, -0.161, 21.368], [1.705, 6.527, 22.904], [6.959, 0.955, 21.086], [0.91, 8.472, 15.838], [3.478, 3.494, 18.77], [8.709, 1.272, 22.902], [6.854, 4.681, 18.55], [0.621, 9.455, 14.093], [9.586, 3.336, 14.699], [7.721, 4.814, 16.579], [1.708, 8.966, 22.841], [2.243, 6.127, 17.545], [8.709, -0.158, 21.369], [8.993, 7.88, 18.651], [3.4, 4.565, 17.09], [10.443, 9.319, 18.751], [3.459, 2.421, 22.478], [6.013, 0.195, 15.042], [8.6, -0.139, 19.233], [3.896, 5.875, 14.354], [1.002, 7.838, 17.903], [4.336, 1.881, 12.505], [7.53, 3.633, 14.771], [9.95, 1.217, 15.477], [5.047, 4.838, 19.302], [2.145, 4.847, 13.847], [6.904, 6.791, 17.997]]}, "run_times": ["melt and quench of 2 cells with the learned potential PET-MAD, 64 runs (154 atoms): 1,754 to 5,091 s each on 4 vCPUs (AMD EPYC, Intel Xeon).", "r²SCAN relaxation, 128 runs (154 atoms): 95 to 1,143 s each on 16 vCPUs (AMD EPYC, Intel Xeon).", "HSE06 single point, 4 runs (154 atoms): 344 to 1,081 s each on 16 vCPUs (AMD EPYC, Intel Xeon)."]}